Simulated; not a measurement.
{"formula": "Cr2Ni5Rh", "space_group": "Immm", "property": "electric field gradients and quadrupole couplings", "method": {"name": "r²SCAN", "program": "our DFT code", "known_error": "In our tests on 74 crystals, none a known magnet or with a U, 83 quadrupole couplings lay typically 10% from the measured ones, but small ones can be far off, and in four salts with nearly degenerate d orbitals Fe's Mössbauer splittings were mostly 1.6 to 3 times too large."}, "notes": ["The gradients are for atoms at rest. Vzz is the tensor's principal value of largest size. A coupling is the size of eQVzz/h, for the isotope's tabulated quadrupole moment Q (Stone, IAEA, INDC(NDS)-0833, 2021). A site's number counts its element's sites in the structure's order.", "The gradients are those of the magnetic state, whose order, uneven filling of the orbitals or slight distortion can give a site a gradient or an asymmetry that the structure's symmetry forbids. Where it makes a site's atoms differ, the largest is given. An NQR line leaves out the hyperfine field of that order, which would split it.", "The remaining notes are on the crystal's structure and ground state.", "r²SCAN puts the magnetic metals Cr, Fe and Co too low in energy beside many of their compounds, so one that has been made can seem unstable, most of all where that element is among its competing phases.", "r²SCAN can give a metal moments that are too large, or that the real one lacks, and can choose the wrong order."], "caution": "Some of these results are doubtful; see the notes after them.", "values": {"sites": {"Cr1": {"Vzz_1e21_V_per_m2": 0.96, "asymmetry": 0.63, "Vzz_axis": "along b (towards a neighbouring Cr)", "isotope": "53Cr", "quadrupole_coupling_size_MHz": 3.47, "highest_NQR_line_MHz": 1.85}, "Cr2": {"Vzz_1e21_V_per_m2": -0.63, "asymmetry": 0.1, "Vzz_axis": "along b (towards a neighbouring Cr)", "isotope": "53Cr", "quadrupole_coupling_size_MHz": 2.27, "highest_NQR_line_MHz": 1.14}, "Ni1": {"Vzz_1e21_V_per_m2": -2.14, "asymmetry": 0.14, "isotope": "61Ni", "quadrupole_coupling_size_MHz": 8.38, "highest_NQR_line_MHz": 4.21}, "Ni2": {"Vzz_1e21_V_per_m2": 1.95, "asymmetry": 0.34, "isotope": "61Ni", "quadrupole_coupling_size_MHz": 7.65, "highest_NQR_line_MHz": 3.9}, "Rh": {"Vzz_1e21_V_per_m2": 5.8, "asymmetry": 0.06}}}, "structure": {"cell": {"a": 5.053, "b": 5.061, "c": 7.27}, "sites": [["Cr", "2a", 0, 0, 0], ["Cr", "2d", 0.5, 0, 0.5], ["Ni", "2b", 0, 0.5, 0.5], ["Ni", "8k", 0.25, 0.25, 0.25], ["Rh", "2c", 0.5, 0.5, 0]], "relaxed_in": "r²SCAN", "starting_structure": "a calculated one from the Alexandria database"}, "ground_state": {"method": "r²SCAN", "program": "our DFT code", "energy_above_hull_meV_per_atom": 63, "magnetic_order": "ferrimagnetic"}, "notes_on_the_results": {"notes": ["By Löwdin's projections, Cr1's d orbitals hold 5.17 electrons, and dxy + dx²−y² − (dxz + dyz)/2 − dz² is −0.04, with z along the axis of Vzz; Cr2's d orbitals hold 5.06 electrons, and dxy + dx²−y² − (dxz + dyz)/2 − dz² is −0.16, with z along the axis of Vzz. These counts move charge from anions to cations, so they compare only between sites with like neighbours, and to about 0.03 electron. A positive imbalance makes Vzz more positive, but uneven p orbitals, which aren't counted, often outweigh it.", "The gradient at Ni1 and Ni2 is less sure than the known error says. In our repeats of gradients over 0.3 × 10²¹ V/m² that passed our other checks, our DFT code's and VASP's sizes differed by over a quarter at 17 of 48 sites of Ni and 12 of 44 of Ir, against 4% of all others.", "At Ni1, Ni2 and Rh, a coarser mesh of k-points may change the gradient by up to a quarter, or by 0.04 × 10²¹ V/m² where it is small."]}, "run_times": {"this_property": ["Our DFT code, r²SCAN single point with electric field gradients, 2 runs (8 atoms, spin-polarised): 47 s (1,944 k-points) and 6.5 min (16×16×16 k-mesh) on 16 vCPUs.", "Our DFT code, r²SCAN single point (8 atoms, 10×10×10 k-mesh, spin-polarised): 90 s on 16 vCPUs (Intel Xeon).", "Together these used 2.3 vCPU-hours."]}}